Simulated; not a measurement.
{"formula": "PtB", "space_group": "R-3m", "property": "orbital make-up of the electronic states", "method": {"name": "r²SCAN, with Löwdin's projections of the states", "program": "our DFT code", "known_error": "In our tests on 61 crystals, our DFT code and VASP agreed within 0.05 eV on a centre and 1 point on a share nine times in ten, but another choice of orbitals often changes a share by 10 to 60% of itself, and typically moves a centre by 0.1 eV, or by 0.3 for an early metal's d and 0.7 for a metal's p."}, "notes": ["Our DFT code projects the states on free atoms' orbitals, made orthogonal by Löwdin's method, and our own script averages over energy, so counts and shares are approximate.", "A shell's centre is the mean energy of the middle 80% of its filled states, over all its element's atoms, and its marks are the means around their 10% and 90% points. Its count includes its share of the bonds, so a formally empty shell has one too.", "Energies are from the Fermi level, and states are counted down to −12 eV, or −17 for B 2p. A shell may have gaps between its marks, so its centre is a mean and needn't be a level. Weight in a distant band can pull a mark far out, and the centre too.", "Densities of states are of both spins, and are converged to about 5%, except beside narrow peaks and in dips. Those at the Fermi level are averaged over about 0.1 eV, so beside a steep edge they take in its tail.", "The rest of the states lies in shells that aren't named, such as most elements' outer s, or in no orbital, as between the atoms. Most metals' empty p shells aren't projected on, so their neighbours' counts and shares take in part of that weight.", "These states are calculated without spin–orbit coupling, which would split Pt 5d."], "values": {"filled_shells": {"Pt 5d": {"electrons_per_atom": 8.7, "centre_eV": -4.2, "lower_mark_eV": -7.2, "upper_mark_eV": -1.5}, "B 2p": {"electrons_per_atom": 2.4, "centre_eV": -5.72, "lower_mark_eV": -10.2, "upper_mark_eV": -1.0}}, "states_at_the_fermi_level_per_eV_per_atom": 0.19, "mean_states_per_eV_per_atom_in_ranges_from_the_fermi_level": {"−1.5 to 0 eV": 0.49, "−0.3 to 0 eV": 0.29, "0 to 0.3 eV": 0.13, "0 to 1.5 eV": 0.15}, "shares_at_the_fermi_level_percent": {"Pt 5d": 48, "B 2p": 33, "the rest": 20}, "states_at_the_fermi_level_per_eV_per_atom_of_its_element": {"Pt 5d": 0.18, "B 2p": 0.12}}, "structure": {"cell": {"a": 3.079, "c": 17.012}, "sites": [["Pt", "6c", 0, 0, 0.2363], ["B", "6c", 0, 0, 0.362]], "relaxed_in": "r²SCAN", "starting_structure": "a calculated one from the Open Quantum Materials Database"}, "ground_state": {"method": "r²SCAN", "program": "our DFT code", "energy_above_hull_meV_per_atom": 13, "magnetic_order": "none"}, "notes_on_the_results": {"notes": ["Within 1.5 eV of the Fermi level the density of states, per eV and atom and averaged over about 0.1 eV, is highest (0.72) at −1.35 eV. Within 1.5 eV of the Fermi level it is lowest (0.12) at +0.15 eV."]}, "run_times": {"this_property": ["Our DFT code, r²SCAN single point with density of states (4 atoms, 13×13×13 k-mesh, 25×25×25 k-mesh for the density of states): 9 s on 16 vCPUs (AMD EPYC)."]}}